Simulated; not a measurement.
{"formula": "CaMnTi2N4", "space_group": "Cmcm", "property": "magnetic ground state among collinear orders", "method": {"name": "r²SCAN", "program": "dft", "known_error": "On metals of V to Ni other than oxides and halides in our tests, it told rightly whether a magnet has a net moment or is an antiferromagnet in 82 of 96, made strong magnets' net moments 14% too large on average, and gave moments to 13 of 22 that have no magnetic order. Its competing phases and elements may have used any of our builds. Put on one zero, their energies agreed within 0.13 meV per atom in nine of ten, but about one magnetic run in fifty ended in another state."}, "notes": ["The moments are spins alone, and a site's is that within a sphere whose radius is about 0.4 of its atom's shortest bond.", "Plain r²SCAN's moments in the antiferromagnetic metals that we tested were about right where the measured ones are large, but 1 to 2 μB too high where those are about 2 μB or less. Plain r²SCAN also gives moments, small or large, to many metals that have no magnetic order."], "caution": "Some of these results are doubtful; see the notes after them.", "values": {"magnetic_order": "antiferromagnetic", "kind_of_order_is_decided_in_this_method": true, "net_moment_μB_per_formula_unit": 0.0, "site_moments_μB": {"Mn": [2.37, -2.37], "Ti": [0.06, -0.06]}, "list_of_orders": [{"order": "the ground state's order (spins opposed in all of the Mn–Mn pairs at 3.06 Å, half at 5.52 Å and half at 6.38 Å)", "energy_meV_per_magnetic_atom": -185}, {"order": "spins opposed in all of the Mn–Mn pairs at 3.06 Å, half at 5.52 Å and all at 6.38 Å", "energy_meV_per_magnetic_atom": -182}, {"order": "spins opposed in all of the Mn–Mn pairs at 3.06 Å, half at 5.52 Å and none at 6.38 Å", "energy_meV_per_magnetic_atom": -176}, {"order": "spins opposed in half of the Mn–Mn pairs at 3.06 Å, 1/4 at 5.52 Å and half at 6.38 Å", "energy_meV_per_magnetic_atom": -104}, {"order": "parallel spins", "energy_meV_per_magnetic_atom": 0}]}, "structure": {"cell": {"a": 3.073, "b": 10.545, "c": 10.841}, "sites": [["Ca", "4c", 0, 0.1043, 0.25], ["Mn", "4c", 0, 0.8363, 0.25], ["Ti", "8f", 0, 0.3681, 0.0393], ["N", "4a", 0, 0, 0], ["N", "4c", 0, 0.4331, 0.25], ["N", "8f", 0, 0.263, 0.6067]], "relaxed_in": "r²SCAN", "starting_structure": "a calculated one from the Alexandria database"}, "ground_state": {"method": "r²SCAN", "program": "dft", "energy_above_hull_meV_per_atom": 107}, "notes_on_the_results": {"notes": ["By their coarse meshes of k-points, the list's energies can be several meV off.", "Spins are opposed in all of the Mn–Mn pairs at 3.07 Å. The spins form alternating (111) layers, 2.8 Å apart.", "This is the lowest state found from 18 collinear starts. The list's distances and energies, per Mn, are from rougher runs with fewer k-points, on the structure relaxed from parallel spins. With the two compared states relaxed and with the full k-points, this state lies 205 meV per Mn below parallel spins. The list leaves out further states, from −103 up.", "Without a U, r²SCAN may turn an insulating nitride with moments into a metal: in our tests HSE06 opened a gap of over 0.3 eV in 12 of 40 such metals."]}}